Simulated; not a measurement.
{"formula": "K3NpPu3Te8", "space_group": "R-3m", "property": "orbital make-up of the electronic states", "method": {"name": "r²SCAN+rVV10, with Löwdin's projections of the states", "program": "our DFT code", "known_error": "In our tests on 61 crystals, our DFT code and VASP agreed within 0.05 eV on a centre and 1 point on a share nine times in ten, but another choice of orbitals often changes a share by 10 to 60% of itself, and typically moves a centre by 0.1 eV, or by 0.3 for an early metal's d and 0.7 for a metal's p."}, "notes": ["Our DFT code projects the states on free atoms' orbitals, made orthogonal by Löwdin's method, and our own script averages over energy, so counts and shares are approximate.", "The remaining notes are on the crystal's structure and ground state.", "A partly filled 5f shell has several states in r²SCAN, and a calculation can end in one that is up to 0.1 eV per atom above the lowest, with another gap and another ranking of the magnetic orders.", "The ground state's moments on neptunium and plutonium are the spins alone, without the orbital moments that spin–orbit coupling brings. The real moments on neptunium and plutonium, and their order, may be quite different, or they may vanish.", "Spin–orbit coupling, which is left out, splits the 5f bands of neptunium and plutonium, and may change the band gap markedly.", "With moments on an open 5f shell, the gap in r²SCAN+rVV10 was typically one to two thirds of HSE06's in our tests, both without spin–orbit coupling, which may narrow them.", "r²SCAN+rVV10 can choose the wrong magnetic order, or give one to a crystal that really has none."], "values": {"filled_shells": null, "shares_of_the_band_edges_percent": null}, "structure": {"cell": {"a": 9.068, "c": 24.37}, "sites": [["K", "9d", 0.5, 0, 0.5], ["Np", "3a", 0, 0, 0], ["Pu", "9e", 0.5, 0, 0], ["Te", "6c", 0, 0, 0.262], ["Te", "18h", 0.1629, 0.8371, 0.07]], "relaxed_in": "r²SCAN+rVV10", "starting_structure": "a calculated one from the Alexandria database"}, "ground_state": {"method": "r²SCAN+rVV10", "program": "our DFT code", "energy_above_hull_meV_per_atom": 44, "magnetic_order": "ferrimagnetic"}, "notes_on_the_results": {"notes": ["A run for this analysis departs from the ground state's: the gap between the same k-points is 0.26 eV in place of 0.51. So one of the two isn't converged, or they are in different states. For that reason its figures, which follow, don't count as the crystal's values. Filled states per atom, of the shells that this analysis covers, with their centre, and in brackets their mean energies around the 10% and the 90% mark: K 3p, 6.0 electrons at −13.94 eV (−14.00 to −13.91); Np 6d, 2.3 electrons at −2.99 eV (−10.14 to −1.42); Np 5f, 3.9 electrons at −1.48 eV (−1.95 to −0.56); Pu 6d, 2.1 electrons at −3.29 eV (−10.27 to −1.29); Pu 5f, 5.3 electrons at −0.65 eV (−1.63 to −0.15); Te 5s, 1.7 electrons at −10.23 eV (−10.59 to −9.56); Te 5p, 4.5 electrons at −1.83 eV (−2.94 to −0.81). Energies are from the valence-band top, and states are counted down to −12 eV, or −17 for K 3p, Np 6d, Pu 6d, Te 5s and Te 5p. A shell may have gaps between its marks, and a little weight in a distant band can pull either one far out. The d shells of Np and Pu are wide enough to take in part of their neighbours' states, so their counts can be too high. The highest energy at which K 3p holds most of the states is −13.90 eV, and the next band begins 2.90 eV above that. In reality the 5f states of Np and Pu are much changed by spin–orbit coupling and by correlation, which are left out, so their figures are only a rough guide.", "A run for this analysis departs from the ground state's: the gap between the same k-points is 0.26 eV in place of 0.51. So one of the two isn't converged, or they are in different states. For that reason its figures, which follow, don't count as the crystal's values. States within 0.3 eV of the valence-band top: 84% Pu 5f, 12% Te 5p, 2% Np 5f and 1% Pu 6d. The highest filled state itself is 67% Pu 5f, 29% Te 5p and 3% Np 5f. States within 0.3 eV of the conduction-band bottom: 76% Np 5f, 20% Te 5p, 2% Pu 5f and 1% Pu 6d. The lowest empty state itself is 90% Np 5f, 7% Te 5p, 1% Pu 6d and 1% Pu 5f. The analysis covers only Np 6d, Np 5f, Pu 6d, Pu 5f, Te 5s and Te 5p, so any other shell, such as the s of K, Np and Pu, counts among the other orbitals, however large its part. The other spin's edge lies 0.59 eV below the top and 0.29 eV above the bottom. The top and the bottom have opposite spins. In reality the 5f states of Np and Pu are much changed by spin–orbit coupling and by correlation, which are left out, so their figures are only a rough guide."]}, "run_times": {"this_property": ["Our DFT code, r²SCAN+rVV10 single point with density of states, 2 runs (15 atoms, 8×8×8 k-mesh for the density of states, spin-polarised): 6.5 min (6×6×6 k-mesh) and 7.3 min (4×4×4 k-mesh) on 16 vCPUs (Intel Xeon)."]}}